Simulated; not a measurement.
{"formula": "Sr6NbO8", "space_group": "Fm-3m", "property": "Bader charges", "method": {"name": "r²SCAN, with Bader's analysis of the density", "program": "our DFT code", "known_error": "In our tests on over 100 crystals, our DFT code's and VASP's mean charges of an element differed by 0.01 e in the median, and by about 0.3 e at most, in perchlorates, where our DFT code's match a calculation with all the electrons."}, "notes": ["Sites are numbered by element in the order of the structure's list, and are given only where an element's atoms differ by 0.05 e or more.", "A Bader charge is not an oxidation state: in a salt it's usually smaller, and in an alloy it also counts how the atoms share the space.", "Our own script averages the atoms' charges, and gives any maximum of the density on a bond between two like atoms of a non-metal or metalloid to those atoms.", "The remaining notes are on the crystal's structure and ground state.", "r²SCAN can choose the wrong magnetic order, or give one to a crystal that really has none."], "caution": "The crystal's structure or ground state is in some doubt; see the notes after the results.", "structure": {"cell": {"a": 10.1}, "sites": [["Sr", "24d", 0, 0.25, 0.25], ["Nb", "4a", 0, 0, 0], ["O", "8c", 0.25, 0.25, 0.25], ["O", "24e", 0.2092, 0, 0]], "relaxed_in": "r²SCAN", "starting_structure": "a calculated one from the Alexandria database"}, "values": {"mean_charges_e": {"Sr": 1.55, "Nb": 2.42, "O": -1.46}, "charges_of_unlike_sites_e": {"O1": -1.52, "O2": -1.44}, "mean_basin_volumes_Å3": {"Sr": 17.4, "Nb": 10.8, "O": 17.3}}, "ground_state": {"method": "r²SCAN", "program": "our DFT code", "energy_above_hull_meV_per_atom": 65, "magnetic_order": "antiferromagnetic"}, "notes_on_the_results": {"notes": ["The remaining notes are on the crystal's structure and ground state.", "A distortion to a lower symmetry strains the crystal by up to 0.6% and shifts atoms by up to 0.07 Å, which is averaged out in the structure that is given.", "Without a U, the gap in r²SCAN of a compound with moments on an open d shell can be several times too narrow."]}, "run_times": {"this_property": ["Our DFT code, r²SCAN single point with Bader charges (30 atoms, 72 k-points, spin-polarised): 40 s on 16 vCPUs (AMD EPYC)."]}}